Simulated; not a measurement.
{"conductor": "CuAl2 (θ phase)", "space_group": "I4/mcm (140)", "shape": "a free-standing wire along [110]", "atoms_in_the_bare_cut's_repeat": "Al20Cu10", "nominal_diameter_nm_at_r²SCAN's_lattice": 0.8, "series": ["The wires of CuAl2 (θ phase) along [110]", "Conductors' bare wires of about 0.8 nm in diameter"], "about": "The ballistic conductance counts the channels that are open along the current, with the atoms at rest. It's the most that this perfect periodic structure could pass, with ideal contacts, and isn't a resistivity: a real line conducts far less once it's longer than a mean free path, and roughness can scatter its surface's states most.", "method": "Plane-wave PAW DFT in VASP, in r²SCAN, PBEsol and RPBE, at 450 eV, with the datasets Al and Cu, about 11 Å of vacuum and no dipole correction. The structure is r²SCAN's, and in PBEsol and RPBE it's scaled evenly to that method's own bulk volume, without being relaxed again. The self-consistent run, which gives the work function, has a Gaussian smearing of 0.06 eV, and k-points that span 60 Å or more. In its fixed potential we took the bands and their slopes at 24 k-points in r²SCAN, on a mesh that is 3 times as fine near the Fermi level. Our own script then continued each level linearly across its cell of that mesh, found the chemical potential at 300 K, and averaged the number of open channels over the electrons' energies. The bulk's values are calculated likewise, along the same direction. The nominal diameter and cross-section are those of a cylinder that holds the conductor's atoms at the bulk's mean volume for an atom. The excess energy is at 0 K, over as much of the bulk crystal as its atoms make. 1 fΩ m² is 10⁻¹⁵ Ω m², and one quantum is 77.5 µS.", "structure_found_by": "Of the round cuts of about this diameter through the crystal, we took the one that breaks the fewest bonds for its girth and keeps near the formula, by a count of bonds and not by DFT. It keeps r²SCAN's bulk lattice along its axis, in the shortest repeat. PBEsol relaxed all its atoms, both as cut and from a shaken start with no symmetry. The shaken one ended no lower, to within 9 meV, so r²SCAN then relaxed the other. Longer repeats and other packings weren't searched, so it needn't be the lowest form, and a real wire might reconstruct or break up. r²SCAN's relaxation has 0.1 eV of smearing, and k-points that span 40 Å or more. With those it also tried a start with parallel moments and one with mixed signs. No moment of 0.1 μB stayed that lowers the cell by 3 meV, so the final runs start with no spin. r²SCAN was also searched again with its final run's settings, from parallel and mixed moments, and the lowest settled state is taken if it's over 3 meV lower, in that method alone and with no further relaxation.", "tests": "Our sums gave free electrons' exact conductance within 1% in one, two and three dimensions, but they can miscount at a node or a small gap, usually upwards, unless the mesh there is very fine. Several metals' bulk conductances are within about 1% of those that a second code, our DFT code, gave by another method, and CoSi's and CuAl2's within 3%. A finer mesh moved most tested bulks' by at most about 1%. In six wires, of Cu, Ru, Mo, NiAl, CoSi and NbAs, a cutoff of 600 eV, 5 Å more vacuum or denser k-points in the self-consistent run moved r²SCAN's conductance by at most 1.3%, its excess energy by 0.2% and its work function by 0.09 eV (2%). Two other settings matter more. ", "lab_check": "The conductance hasn't been checked against measurements. The work functions missed our check, on 24 clean faces of ten elements, in films of 1.5 nm or more, against Derry, Kern and Worth's recommended values (as arXiv:1902.07811 quotes them). On average r²SCAN's were 0.28 eV (5.9%) off, PBEsol's 0.20 eV (4.2%) and RPBE's 0.41 eV (8.7%), mostly too low, where our mark was 5%. Their changes between faces were 38 to 43% off, against a mark of 35%, though about 89% had the right sign.", "results": {"r²SCAN": {"ballistic_conductance_along": {"[110]": {"in_quanta_of_2e2_over_h": 3.92, "per_area_of_the_cross_section_per_fOhm_m2": 0.598, "the_bulk's_per_fOhm_m2": 0.875, "over_the_bulk's": 0.683, "quanta_with_the_chemical_potential_shifted_by_eV": {"-0.2": 3.2, "-0.1": 4.2, "+0.1": 2.42, "+0.2": 2.27}, "conductivity_over_the_bulk's_if_all_states_had_one_lifetime": 0.295}}, "density_of_states_at_the_chemical_potential_per_eV_and_atom_of_the_conductor": 0.403, "the_bulk's_density_of_states": 0.309, "work_function_eV": 4.2, "excess_energy_eV_per_atom": 0.639, "excess_energy_per_nominal_surface_J_m2": 1.43}, "PBEsol": {"lengths_scaled_by": 1.0025, "ballistic_conductance_along": {"[110]": {"in_quanta_of_2e2_over_h": 4.44, "per_area_of_the_cross_section_per_fOhm_m2": 0.674, "the_bulk's_per_fOhm_m2": 0.897, "over_the_bulk's": 0.752, "quanta_with_the_chemical_potential_shifted_by_eV": {"-0.2": 3.19, "-0.1": 4.42, "+0.1": 3.03, "+0.2": 3.12}, "conductivity_over_the_bulk's_if_all_states_had_one_lifetime": 0.312}}, "density_of_states_at_the_chemical_potential_per_eV_and_atom_of_the_conductor": 0.511, "the_bulk's_density_of_states": 0.327, "work_function_eV": 4.21, "excess_energy_eV_per_atom": 0.674, "excess_energy_per_nominal_surface_J_m2": 1.51}, "RPBE": {"lengths_scaled_by": 1.0202, "ballistic_conductance_along": {"[110]": {"in_quanta_of_2e2_over_h": 4.55, "per_area_of_the_cross_section_per_fOhm_m2": 0.666, "the_bulk's_per_fOhm_m2": 0.882, "over_the_bulk's": 0.755, "quanta_with_the_chemical_potential_shifted_by_eV": {"-0.2": 3.58, "-0.1": 4.72, "+0.1": 3.07, "+0.2": 3.11}, "conductivity_over_the_bulk's_if_all_states_had_one_lifetime": 0.285}}, "density_of_states_at_the_chemical_potential_per_eV_and_atom_of_the_conductor": 0.563, "the_bulk's_density_of_states": 0.335, "work_function_eV": 4.11, "excess_energy_eV_per_atom": 0.523, "excess_energy_per_nominal_surface_J_m2": 1.13}}, "agreement_on_the_conductance_per_area": {"[110]": {"range_across_methods_as_percent_of_their_mean": 12, "it_is": "below the bulk's in every method"}}, "inside_the_wire": {"about": "In r²SCAN. The shares of the conductance along [110] weigh each state by its projections on the atoms' spheres, which favour d orbitals.", "a_bond_joins_atoms_of_the_ideal_cut_within_A": 3.06, "percent_of_the_bulk's_bonds_lost": 30, "mean_change_in_a_bond's_length_percent": -1.7, "widest_distance_across_between_nuclei_A": 7.1, "percent_of_atoms_that_lost_a_bond": 83, "percent_of_the_conductance_on_those": 86}, "structure_in_r²SCAN": {"repeat_A": [[8.4783, 0.0, 0.0]], "currents'_directions": {"[110]": [1.0, 0.0, 0.0]}, "atoms_A": [["Al", 2.12, 5.016, 7.779], ["Al", 5.042, 5.154, 9.005], ["Al", 7.675, 5.154, 9.005], ["Cu", 4.255, 3.95, 7.072], ["Cu", -0.016, 3.95, 7.072], ["Al", 6.359, 2.506, 7.51], ["Al", 6.359, 5.108, 6.18], ["Cu", -0.061, 6.436, 6.839], ["Cu", 4.3, 6.436, 6.839], ["Al", 0.681, 2.702, 9.113], ["Al", 3.558, 2.702, 9.113], ["Al", 2.12, 4.939, 10.505], ["Al", 2.12, 2.723, 6.244], ["Al", 6.359, 2.862, 10.139], ["Al", 6.359, 7.379, 7.692], ["Al", 0.787, 7.382, 8.962], ["Al", 3.452, 7.382, 8.962], ["Cu", 0.094, 1.569, 6.916], ["Cu", 4.145, 1.569, 6.916], ["Al", 3.419, 5.037, 4.986], ["Cu", -0.091, 3.892, 11.082], ["Cu", 4.33, 3.892, 11.082], ["Al", 0.82, 5.037, 4.986], ["Al", 2.12, 7.304, 6.332], ["Cu", 4.243, 6.314, 11.021], ["Cu", -0.004, 6.314, 11.021], ["Al", 7.645, 2.866, 4.95], ["Al", 5.072, 2.866, 4.95], ["Al", 6.359, 7.417, 10.257], ["Al", 6.359, 5.143, 11.688]]}, "run_times": ["r²SCAN relaxation of a bulk crystal, in VASP, 2 runs (6 atoms): 89 to 274 s each on 16 vCPUs (AMD EPYC).", "r²SCAN bands of a bulk crystal, in VASP (6 atoms): 454 s on 32 vCPUs (AMD EPYC).", "PBEsol relaxation of a bulk crystal, in VASP, 2 runs (6 atoms): 40 to 126 s each on 16 vCPUs (AMD EPYC).", "PBEsol bands of a bulk crystal, in VASP (6 atoms): 163 s on 32 vCPUs (AMD EPYC).", "RPBE relaxation of a bulk crystal, in VASP, 2 runs (6 atoms): 39 to 134 s each on 16 vCPUs (AMD EPYC).", "RPBE bands of a bulk crystal, in VASP (6 atoms): 176 s on 32 vCPUs (Intel Xeon).", "PBEsol relaxation of a wire, in VASP, 2 runs (30 atoms): 419 to 556 s each on 32 vCPUs (AMD EPYC).", "r²SCAN relaxation of a wire, in VASP (30 atoms): 922 s on 32 vCPUs (AMD EPYC).", "r²SCAN single point of a wire, in VASP, 4 runs (30 atoms): 346 to 899 s each on 32 vCPUs (AMD EPYC, Intel Xeon).", "r²SCAN bands of a wire, in VASP (30 atoms): 1,707 s on 32 vCPUs (AMD EPYC).", "r²SCAN single point of a bulk crystal, in VASP (6 atoms): 346 s on 16 vCPUs (AMD EPYC).", "PBEsol bands of a wire, in VASP (30 atoms): 1,079 s on 32 vCPUs (AMD EPYC).", "PBEsol single point of a bulk crystal, in VASP (6 atoms): 216 s on 16 vCPUs (AMD EPYC).", "RPBE bands of a wire, in VASP (30 atoms): 1,158 s on 32 vCPUs (AMD EPYC).", "RPBE single point of a bulk crystal, in VASP (6 atoms): 80 s on 16 vCPUs (AMD EPYC)."]}